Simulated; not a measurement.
{"formula": "AgNiO(AsO4)", "space_group": "P-1", "property": "refractive index and optical absorption", "method": {"name": "r²SCAN+U by independent particles, moved to HSE06's gap, without excitons, local fields, phonons or spin–orbit coupling", "program": "dft", "known_error": "We have no test on magnets, and in our tests on 54 other crystals with direct gaps over 1.2 eV, it missed the refractive index measured below the gap by 3% on average."}, "notes": ["HSE06 can hold up moments and open a false gap in a compound that is really a metal, as many with one d electron or a mixed valence are.", "The onsets share the error of HSE06's gap. In our tests on 44 magnetic insulators of 3d metals, HSE06 missed the measured gap, mostly an edge of absorption, by 0.7 eV on average, and was usually too wide.", "The remaining notes are on the crystal's structure and ground state.", "r²SCAN+U can choose the wrong magnetic order, or give one to a crystal that really has none."], "caution": "Some of these results are doubtful; see the notes after them.", "structure": {"cell": {"a": 5.02, "b": 6.524, "c": 6.723, "alpha": 109.74, "beta": 99.63, "gamma": 105.07}, "sites": [["Ag", "2i", 0.107, 0.0437, 0.2701], ["Ni", "2i", 0.3383, 0.7519, 0.8725], ["As", "2i", 0.3264, 0.6044, 0.3062], ["O", "2i", 0.0612, 0.3733, 0.3008], ["O", "2i", 0.186, 0.7241, 0.1451], ["O", "2i", 0.2901, 0.0449, 0.9511], ["O", "2i", 0.3946, 0.459, 0.7708], ["O", "2i", 0.4433, 0.7982, 0.5741]], "relaxed_in": "r²SCAN+U (U = 2.4 eV on Ni)", "starting_structure": "a calculated one from the Open Quantum Materials Database"}, "values": {"refractive_index_at_long_wavelengths": 2.64, "electronic_permittivity": 7.22, "refractive_index_at_589_nm": 3.14, "refractive_index_at_589_nm_by_polarisation": {"at 56° from b": 2.97, "at 26° from c": 2.32, "at 25° from a": 4.14}, "birefringence_at_long_wavelengths": 1.208, "birefringence_at_589_nm": 1.818, "abbe_number": null, "onset_of_direct_absorption_at_1_per_μm_eV": 1.94, "onset_above_band_gap_eV": 0.12, "onset_of_direct_absorption_at_10_per_μm_eV": 1.96, "direct_absorption_at_589_nm_per_μm": 34, "efficiency_of_an_ideal_solar_cell_0.5_μm_thick_by_direct_absorption_percent": 22.4}, "ground_state": {"method": "r²SCAN+U", "program": "dft", "energy_above_hull_meV_per_atom": 120, "magnetic_order": "antiferromagnetic"}, "notes_on_the_results": {"notes": ["Every transition is moved up by 1.34 eV, which makes the least direct gap 1.94 eV, as in HSE06. The band gap in HSE06 is 1.82 eV, and without phonons nothing is absorbed between the two.", "The transition across r²SCAN+U's least direct gap is weak: its Kane energy 2|p|²/m is 0.18 eV, as a mean over polarisations. That is summed over the 2 transitions within about 0.03 eV of the lowest. No transition at that point up to 3.0 eV higher has a mean Kane energy of 1 eV. But absorption is strong just above that gap, so the transition across the least direct gap doesn't describe the edge.", "Up to 9 eV, the mean ε₂, smoothed, has peaks of 12 at 2.4 eV, 5.9 at 3.5 eV and 3.0 at 6.4 eV.", "Light of 589 nm lies above the direct gap, so the index there is the real part of a complex one, which we haven't tested and which can change fast with the wavelength. The mean index doesn't rise from 656 nm to 486, where it is 3.71 and 2.61, so it has no Abbe number.", "The mean indices, the absorption, its onsets and the efficiency are from n and k averaged over the three principal polarisations, whose permittivities are the eigenvalues of the complex tensor. The electronic permittivity is the mean of those eigenvalues in the static limit, and so needn't be the mean index squared. At 589 nm the three polarisations have indices of 2.20, 3.59 and 3.63, and coefficients 4πk/λ of 4.7, 27 and 70 per μm. The principal polarisations aren't all linear here, so their indices differ from those of linear ones, which give the birefringence. Where the polarisations differ much, a real film or powder can be far from their mean, depending on its grains' size and orientation.", "Sunlight (AM1.5G) offers 19.0 mA/cm² above the band gap of 1.82 eV, of which a film 500 nm thick on a mirror, with no reflection at its front, absorbs 16.0 by direct transitions. With only the radiative loss of a perfect absorber with that gap, a film's efficiency would be 22.4%. That is as uncertain as the absorption near the edge.", "The shift exceeds the gap that it corrects, so the strength of the absorption near the edge is uncertain. Where that absorption is strong, the index is uncertain too, even at long wavelengths. In a magnet one shift for all transitions is crude, and those within an ion's own shell, which colour many such crystals, are missing.", "The remaining notes are on the crystal's structure and ground state.", "The crystal has moments on Ag, which has no U, and in our tests on such compounds the gap in r²SCAN+U was typically a third of HSE06's."]}, "run_times": {"this_property": ["HSE06 single point with band energies (32 atoms, 24 k-points, bands at 7 k-points, spin-polarised): 3.4 min on 16 vCPUs (AMD EPYC).", "r²SCAN+U single point with independent-particle optics, 2 runs (32 atoms, 120 k-points, spin-polarised): 3.2 min (1 k-point for the optics, 60 empty bands) and 89 min (107 empty bands) on 16 vCPUs (AMD EPYC).", "Together these used 25 vCPU-hours."]}}